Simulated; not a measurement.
{"formula": "Ca3Fe4Si4", "space_group": "I-43m", "property": "magnetocrystalline anisotropy and orbital moments", "method": {"name": "r²SCAN with spin–orbit coupling, by second variation with a local stand-in for r²SCAN's exchange–correlation kernel in the spins' response", "program": "dft", "known_error": "We haven't tested its orbital moments against measurements."}, "notes": ["Orbital moments are means over a site's atoms, within atomic spheres, in second variation, and positive where parallel to the atom's spin.", "The finest k-mesh has 125 points, with 213 empty bands and a smearing of 0.1 eV.", "The remaining notes are on the crystal's structure and ground state.", "r²SCAN puts the magnetic metals Cr, Fe and Co too low in energy beside many of their compounds, so one that has been made can seem unstable, most of all where that element is among its competing phases.", "r²SCAN can give a metal moments that are too large, or that the real one lacks, and can choose the wrong order."], "structure": {"cell": {"a": 7.326}, "sites": [["Ca", "6b", 0, 0.5, 0.5], ["Fe", "8c", 0.122, 0.122, 0.122], ["Si", "8c", 0.3058, 0.3058, 0.3058]], "relaxed_in": "r²SCAN", "starting_structure": "a calculated one from the Alexandria database"}, "values": {"anisotropy_constant_MJ_per_m3": null, "orbital_moments_μB": {"spins along a": {"Fe": 0.055}}}, "ground_state": {"method": "r²SCAN", "program": "dft", "energy_above_hull_meV_per_atom": 84, "magnetic_order": "antiferromagnetic"}, "notes_on_the_results": {"notes": ["In the calculated order, spins are parallel out to 2.53 Å, and opposed in all of the Fe–Fe pairs at 4.52 Å and in none at 5.82 Å. The real crystal's pattern can be another.", "Spin–orbit coupling is added to the collinear state by second variation. In r²SCAN the spin moments within atomic spheres are Fe ±2.45 μB.", "The crystal and its order are cubic, so to second order in the coupling no direction is favoured. The fourth-order constant that is left isn't calculated. In a metal it is usually some hundredths of a MJ/m³, but can be much more where an atom has a large orbital moment."]}, "run_times": {"this_property": ["r²SCAN single point with force-theorem magnetic anisotropy (22 atoms, 5×5×5 k-mesh, spin-polarised): 53 s on 16 vCPUs (AMD EPYC)."]}}